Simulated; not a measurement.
{"film": "borosilicate glass with four B to 15 Si", "guest": "Ti", "charge": "+1", "method": "Plane-wave PAW DFT in our DFT code, at Γ, in fixed periodic cells with one added atom of the guest. Many starts were proposed by a learned potential, and r²SCAN found every structure here, with a cutoff of 330 eV, coarse grids and a held total spin. Energies are single points at those structures, with a free spin and the program's search for lower electronic states, in r²SCAN, r²SCAN+rVV10 and PBEsol at 570 eV, and in HSE06 and DD-PBE0 at 510 eV. (The cutoffs are smooth, and the program's warnings quote their upper ends, 10% higher.) Another method may prefer another site, spin or path than r²SCAN's. DD-PBE0 is PBE0 with 1/ε∞ of exact exchange, here 0.47. A full shell with a wide gap was tested for a magnetic state only in r²SCAN. There is no spin–orbit coupling, and no thermal or zero-point term. A cell's highest filled and lowest empty Kohn–Sham levels are given where they lie at the guest, shifted for its images, which can put them outside the gap.", "cells": "The film is modelled by 5 periodic cells, with no surface, which were chosen from 12 for a low energy and a wide gap. Each was built from chosen groups, with no dangling bond, by Wooten, Winer and Weaire's bond switching on our own rough springs, at a chosen 2.12 g/cm³, so its chemistry is assumed, and a deposited film has more defects. The learned potential PET-MAD-S 1.6 then relaxed each, with or without a brief anneal, and kept whichever of 40 or more local disturbances lowered it, and r²SCAN+rVV10 relaxed it to zero stress. This record uses 2 of them.", "check_against_measurements": "This film and charge haven't been checked. In the method's main check, which it missed, singly charged ions' barriers in SiO₂ and As₂Se₃ were about a quarter too low. Six looser comparisons were from 56% too low to 31% too high, and four disputed or doubtful measurements were missed by factors of 2 to 9.", "known_errors": "Cells' barriers scatter by a median 21% of their mean. A missed chain leaves a barrier too high, and a missed site too low. Searched twice as hard from another seed, 11 barriers under 2.8 eV moved by a mean of 7% (37% at worst). Higher ones are usually too high: 11 moved by a mean of 12% (39% at worst), mostly downwards. The RPA, at r²SCAN's structures, differed from 113 full shells' barriers by a mean of 4%, and VASP's r²SCAN from 14 barriers by 1%. In cells four times as large, 9 barriers at charge +1 moved by a mean of 1.4%, and 3 other saddles weren't found again. Real films have rarer and deeper traps, and other defects, than a few small cells do.", "film_alone": {"atoms_in_a_cell": {"Si": 30, "B": 8, "O": 72}, "density_g_per_cm3": 2.11, "r²SCAN_permittivity_at_Γ_as_a_median_of_three_cells": {"static": 3.62, "optical": 2.11}, "gap_at_Γ_eV": {"r²SCAN": 6.36, "r²SCAN+rVV10": 6.22, "PBEsol": 5.68, "HSE06": 7.48, "DD-PBE0": 10.54}}, "definitions": "A cell's barrier is the highest top on the lowest chain of hops found that takes the guest from its lowest site to a site at least 10 Å away, and counts from the lowest site. The search, in r²SCAN, pulled the guest from the low sites in many directions, ran elastic bands between some of them, converged the saddles that mattered, and relaxed to both sides of each. The other methods were run only at the first site and r²SCAN's one or two highest tops, so they can miss their own highest. It's that atom's own barrier, with no field and no other defect. The charge is the whole cell's, and the barrier has no correction for its images. The film's strain energy is that of its atoms as they stand, with the guest taken away, over the untouched film. Its lasting change compares the last site with the first, each emptied and relaxed. Two of the film's atoms count as bonded up to 0.33 Å over their covalent radii's sum, unless both are Si, Ge, B or P and they share two or more N, O or C neighbours. A bond is listed as broken or made only if their distance also changes by over 0.5 Å, and a metal's contacts with metals, Si or Ge aren't listed.", "this_charge's_mean_energy_over_the_stablest_at_mid-gap_eV": {"r²SCAN": 0.0, "HSE06": 0.22}, "mean_barrier_eV": {"r²SCAN": 1.48, "r²SCAN+rVV10": 1.46, "PBEsol": 1.76, "HSE06": 1.49, "DD-PBE0": 1.18}, "methods_spread_percent_of_r²SCAN's": 39, "methods_agree_on_the_cells'_order": true, "rates": {"about": "log₁₀ of the rate a second of such a move, from each method's mean barrier, with an assumed prefactor of 10¹³ a second, no field, and the film and the charge unchanged. An error of 0.2 eV is 1.5 powers of ten at 400 °C.", "100 °C": {"r²SCAN": -7.0, "r²SCAN+rVV10": -6.7, "PBEsol": -10.8, "HSE06": -7.1, "DD-PBE0": -2.9, "r²SCAN's_slowest_and_fastest_cells": [-10.9, -3.2]}, "400 °C": {"r²SCAN": 1.9, "r²SCAN+rVV10": 2.1, "PBEsol": -0.2, "HSE06": 1.8, "DD-PBE0": 4.2, "r²SCAN's_slowest_and_fastest_cells": [-0.3, 4.0]}}, "by_cell": {"cell 1": {"search": "9 paths that a learned potential proposed, 330 pulls (23 of them drawing together atoms of the film that had lost a bond) and 13 bands met 201 sites and 37 converged saddles, in 20,117 force calls, of which the last 3,746 gained little or nothing.", "barrier_eV": {"r²SCAN": 1.77, "r²SCAN+rVV10": 1.77, "PBEsol": 1.86, "HSE06": 1.85, "DD-PBE0": 1.62}, "r²SCAN": {"lowest_site": {"film's_bonds_changed": {"broken": {"Si–O": 1}}, "neighbours_Å": "O 1.78, O 1.99, O 2.08, O 2.09, O 2.21, O 2.46", "guest's_Bader_charge_e": 1.99, "cell's_moment_μB": 1.0, "guest's_Hirshfeld_moment_μB": 0.86, "highest_filled_level": {"over_the_film's_valence_edge_eV": 2.03, "share_on_the_guest": 0.65}, "lowest_empty_level": {"over_the_film's_valence_edge_eV": 3.62, "share_on_the_guest": 0.77}, "film's_strain_energy_eV": 9.34, "atoms_within_3.6_Å_of_the_guest_xyz": "O 0.19 1.14 -1.35; O -1.70 -0.91 -0.48; O 0.62 -1.84 -0.76; O -0.69 1.47 1.32; O 1.65 0.86 1.20; O 0.46 -1.70 1.72; Si 1.52 -2.23 0.57; Si 0.77 2.11 1.76; B -2.90 -0.21 -0.47; Si -1.10 -2.57 -1.24; O -2.93 1.07 0.05; O 2.86 -1.31 0.65; Si -2.31 1.87 1.30; Si 0.03 1.41 -2.95; Si 3.16 0.27 0.87"}, "highest_top": {"distance_from_the_lowest_site_Å": 2.0, "film's_bonds_changed_since_then": {"made": {"Si–O": 1}}, "neighbours_Å": "O 2.10, O 2.15, O 2.25, O 2.30, O 2.35", "guest's_Bader_charge_e": 1.32, "cell's_moment_μB": 1.0, "guest's_Hirshfeld_moment_μB": 1.19, "highest_filled_level": {"over_the_film's_valence_edge_eV": 3.05, "share_on_the_guest": 0.76}, "lowest_empty_level": {"over_the_film's_valence_edge_eV": 4.61, "share_on_the_guest": 0.63}, "film's_strain_energy_eV": 2.37, "atoms_within_3.6_Å_of_the_guest_xyz": "O 1.72 -1.10 0.47; O -0.89 0.10 -1.95; O 0.47 2.16 -0.44; O -0.41 -1.49 1.70; O -1.52 1.54 0.91; Si 0.69 -0.30 -2.60; Si -1.11 2.61 -0.27; Si 1.20 -1.83 1.85; B -2.03 0.88 -2.01; Si 2.76 -1.39 -0.82; O 1.91 -1.40 -2.20; O -2.84 -0.61 1.58; O -1.95 2.19 -1.57; Si -2.52 0.91 2.05; Si -2.01 -1.94 1.95; Si 1.81 2.94 0.13; O 1.43 1.12 -2.97"}, "hops": [{"top_eV": 0.78, "neighbours_at_the_top_Å": "O 1.79, O 1.86, O 2.12, O 2.18, Si 2.60, O 2.82", "next_site_eV": 0.36, "neighbours_there_Å": "O 1.79, O 2.05, O 2.15, Si 2.52, O 2.71", "guest_moves_Å": 1.6, "film's_largest_move_Å": 1.8, "lesser_sites_passed": 2}, {"top_eV": 1.77, "neighbours_at_the_top_Å": "O 2.10, O 2.15, O 2.25, O 2.30, O 2.35", "next_site_eV": 1.03, "neighbours_there_Å": "O 1.98, B 2.22, O 2.25, O 2.33, O 2.38, O 2.40", "guest_moves_Å": 1.5, "film's_largest_move_Å": 1.5, "lesser_sites_passed": 2}, {"top_eV": 1.1, "neighbours_at_the_top_Å": "O 2.04, B 2.14, O 2.28, O 2.31, O 2.38, O 2.80", "next_site_eV": 0.97, "neighbours_there_Å": "O 2.00, O 2.10, O 2.24", "guest_moves_Å": 2.4, "film's_largest_move_Å": 0.4, "lesser_sites_passed": 1}, {"top_eV": 0.98, "neighbours_at_the_top_Å": "O 2.02, O 2.10, O 2.81", "next_site_eV": 0.42, "neighbours_there_Å": "O 2.17, O 2.25, O 2.39, O 2.42", "guest_moves_Å": 1.3, "film's_largest_move_Å": 0.4}, {"top_eV": 0.93, "neighbours_at_the_top_Å": "O 2.33, O 2.37", "next_site_eV": 0.6, "neighbours_there_Å": "O 2.26, O 2.29, O 2.39", "guest_moves_Å": 2.6, "film's_largest_move_Å": 0.4, "lesser_sites_passed": 1}, {"top_eV": 1.14, "neighbours_at_the_top_Å": "O 2.24, O 2.33, O 2.72, O 2.84", "next_site_eV": 0.7, "neighbours_there_Å": "O 2.17, O 2.18, O 2.35, O 2.40", "guest_moves_Å": 3.2, "film's_largest_move_Å": 0.6, "lesser_sites_passed": 3}], "film's_bonds_changed_at_the_end": {"made": {"Si–O": 1}}, "lasting_change_in_the_film_eV": 0.0}}, "cell 2": {"search": "8 paths that a learned potential proposed, 221 pulls (18 of them drawing together atoms of the film that had lost a bond) and 10 bands met 145 sites and 34 converged saddles, in 13,370 force calls, of which the last 4,094 gained little or nothing.", "barrier_eV": {"r²SCAN": 1.2, "r²SCAN+rVV10": 1.15, "PBEsol": 1.65, "HSE06": 1.13, "DD-PBE0": 0.75}, "r²SCAN": {"lowest_site": {"film's_bonds_changed": {"broken": {"B–O": 2}, "made": {"B–B": 1}}, "neighbours_Å": "O 1.83, O 1.83, O 2.12, O 2.13", "guest's_Bader_charge_e": 2.04, "cell's_moment_μB": 1.0, "guest's_Hirshfeld_moment_μB": 0.87, "highest_filled_level": {"over_the_film's_valence_edge_eV": 1.08, "share_on_the_guest": 0.78}, "lowest_empty_level": {"over_the_film's_valence_edge_eV": 3.3, "share_on_the_guest": 0.73}, "film's_strain_energy_eV": 9.98, "atoms_within_3.6_Å_of_the_guest_xyz": "O -1.54 -0.88 -0.45; O 1.63 0.06 0.85; O 0.90 -0.43 -1.86; O -0.71 1.93 -0.54; B 1.04 0.95 -2.12; B -0.52 1.73 -1.95; O -1.02 2.29 1.91; Si -1.55 2.93 0.53; O 1.10 -2.89 -1.31; O 2.28 1.42 -2.06; Si 3.23 -0.20 1.00; Si -2.62 -1.76 -1.28; Si 1.62 -1.84 -2.42"}, "highest_top": {"distance_from_the_lowest_site_Å": 3.4, "film's_bonds_changed_since_then": {"broken": {"B–B": 1}, "made": {"B–O": 2}}, "neighbours_Å": "O 2.09, O 2.19, O 2.23, O 2.34, O 2.68", "guest's_Bader_charge_e": 1.01, "cell's_moment_μB": 3.0, "guest's_Hirshfeld_moment_μB": 2.43, "highest_filled_level": {"over_the_film's_valence_edge_eV": 4.19, "share_on_the_guest": 0.84}, "film's_strain_energy_eV": 1.0, "atoms_within_3.6_Å_of_the_guest_xyz": "O -0.65 -0.86 1.79; O 1.14 1.66 0.87; O -1.25 -1.80 -0.39; O 1.80 0.70 -1.32; Si 1.42 2.15 -0.65; O -0.08 2.38 -1.23; Si -1.11 -2.33 1.16; O -1.17 -0.64 -2.76; B -0.66 -0.18 3.02; Si -1.13 -2.07 -2.03; O -0.15 1.08 3.07; Si 1.16 1.83 2.49"}, "hops": [{"top_eV": 0.31, "neighbours_at_the_top_Å": "O 1.83, O 1.84, O 2.03, O 2.47, O 2.67", "next_site_eV": 0.06, "neighbours_there_Å": "O 1.83, O 1.84, O 2.04, O 2.13", "guest_moves_Å": 1.2, "film's_largest_move_Å": 0.9}, {"top_eV": 1.2, "neighbours_at_the_top_Å": "O 2.09, O 2.19, O 2.23, O 2.34, O 2.68", "next_site_eV": 0.65, "neighbours_there_Å": "O 2.29, O 2.35, O 2.40, O 2.44, O 2.45", "guest_moves_Å": 4.6, "film's_largest_move_Å": 1.4, "lesser_sites_passed": 5}, {"top_eV": 0.92, "neighbours_at_the_top_Å": "O 2.20, O 2.24, O 2.24, O 2.72", "next_site_eV": 0.57, "neighbours_there_Å": "O 2.15, O 2.20, O 2.26, O 2.27", "guest_moves_Å": 1.4, "film's_largest_move_Å": 0.6}, {"top_eV": 0.96, "neighbours_at_the_top_Å": "O 2.16, O 2.19, O 2.23, O 2.84, O 2.86", "next_site_eV": 0.94, "neighbours_there_Å": "O 2.12, O 2.24, B 2.25, O 2.26, O 2.36, O 2.40", "guest_moves_Å": 1.7, "film's_largest_move_Å": 0.6, "lesser_sites_passed": 1}, {"top_eV": 0.9, "neighbours_at_the_top_Å": "O 2.27, O 2.27, O 2.28, O 2.33", "next_site_eV": 0.77, "neighbours_there_Å": "O 2.21, O 2.27, O 2.31, B 2.38, O 2.40, O 2.58", "guest_moves_Å": 1.6, "film's_largest_move_Å": 0.6, "lesser_sites_passed": 1}, {"top_eV": 1.09, "neighbours_at_the_top_Å": "O 2.28, O 2.33", "next_site_eV": 0.91, "neighbours_there_Å": "O 2.23, O 2.27, O 2.53", "guest_moves_Å": 3.2, "film's_largest_move_Å": 0.8, "lesser_sites_passed": 3}], "film's_bonds_changed_at_the_end": {"broken": {"B–B": 1}, "made": {"B–O": 2}}, "lasting_change_in_the_film_eV": 0.0}}}, "doubts": ["Some of these results are doubtful; see the notes after them."], "notes_on_the_results": {"doubts": ["At the highest top in cell 1, the state in PBEsol has a moment of about 3 μB, but the structure was found with 1.", "At the highest top in cell 1, the program questions the state or energy in PBEsol (changed_orbitals).", "At the highest top in cell 2, the state in r²SCAN, r²SCAN+rVV10, PBEsol, HSE06 and DD-PBE0 has a moment of about 3 μB, but the structure was found with 1.", "In cell 2 the single points put the barrier far from the search's own, so an electronic state probably differs."]}, "run_times": ["further relaxations at one charge, in r²SCAN at the searches' cutoff, in our DFT code, 2 runs (111 atoms): 295 to 299 s each on one H100.", "a stretch of the search for hops, in r²SCAN at the searches' cutoff, in our DFT code, 5 runs (111 atoms): 961 to 2,890 s each on one H100.", "searches for saddles and their ends with a learned potential, and not DFT, 4 runs (111 atoms): 544 to 774 s each on one shared H100.", "saddles from proposed paths, in r²SCAN at the searches' cutoff, in our DFT code, 2 runs (111 atoms): 742 to 783 s each on one H100.", "bands that could complete a lower chain, in r²SCAN at the searches' cutoff, in our DFT code (111 atoms): 136 s on one H100.", "single points in r²SCAN, with the search for lower states, in our DFT code, 6 runs (110 to 111 atoms): 284 to 1,331 s each on 8 vCPUs (AMD EPYC 9755).", "single points in r²SCAN, then r²SCAN+rVV10, then PBEsol, with the search for lower states, in our DFT code, 5 runs (111 atoms): 233 to 449 s each on 8 vCPUs (AMD EPYC 9755).", "single points in HSE06, then DD-PBE0, with the search for lower states, in our DFT code, 5 runs (111 atoms): 35 to 67 s each on one H100.", "relaxations of the film with the guest taken out, in r²SCAN at the searches' cutoff, in our DFT code, 2 runs (110 atoms): 306 to 545 s each on 4 vCPUs (AMD EPYC 9755)."]}